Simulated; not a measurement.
{"formula": "Cs4PtTe", "space_group": "P4/mmm", "property": "effective masses", "method": {"name": "r²SCAN without spin–orbit coupling or phonons, as the bare bands' conductivity masses, averaged over each edge's carriers at 300 K", "program": "The DFT code and BoltzTraP2 26.3.1", "known_error": "We have no test on bands as narrow as its holes', whose masses depend strongly on the functional, and whose real carriers often hop as small polarons, while in our tests the electrons' masses of 12 semiconductors were 8% off HSE06's."}, "notes": ["A carrier's mass is the harmonic mean over directions.", "The distance to the next band is the least at one k-point, among the states within 0.1 eV of the edge.", "Spin–orbit coupling on its heavy atoms can change the masses markedly.", "Spin–orbit coupling splits a degenerate valence top, and can make the holes' density-of-states mass lighter.", "The remaining notes are on the crystal's structure and ground state.", "In an intermetallic compound, boride, carbide or silicide of a transition metal, the gap in r²SCAN can be too wide as well as too narrow.", "With spin–orbit coupling a gap in r²SCAN is usually too narrow, so it needn't be nearer the real one than the gap without."], "caution": "Some of these results are doubtful; see the notes after them.", "values": {"electron_mass_mₑ": 0.46, "electron_masses_by_direction_mₑ": {"in the ab plane": 0.42, "along c": 0.56}, "electron_density_of_states_mass_mₑ": 0.45, "effective_density_of_conduction_states_at_300_K_per_cm3": 7.7e+18, "conduction_bottom_at": "Z", "distance_to_the_next_conduction_band_eV": 1.0, "hole_mass_mₑ": 9.6, "hole_masses_by_direction_mₑ": {"in the ab plane": 6.9, "along c": 47}, "hole_density_of_states_mass_mₑ": 14, "effective_density_of_valence_states_at_300_K_per_cm3": 1.3e+21, "valence_top_at": "Z", "distance_to_the_next_valence_band_eV": 0.0}, "structure": {"cell": {"a": 6.01, "c": 8.647}, "sites": [["Cs", "4i", 0, 0.5, 0.2307], ["Pt", "1a", 0, 0, 0], ["Te", "1d", 0.5, 0.5, 0.5]], "relaxed_in": "r²SCAN", "starting_structure": "a calculated one from the Open Quantum Materials Database"}, "ground_state": {"method": "r²SCAN", "program": "dft", "energy_above_hull_meV_per_atom": 37, "magnetic_order": "none"}, "notes_on_the_results": {"notes": ["Two bands meet at the valence top, to within 5 meV.", "HSE06 puts the valence top at A, so the holes' masses may differ from these."]}, "run_times": {"this_property": ["r²SCAN single point with band energies, 2 runs (6 atoms, 36 k-points): 11 s (bands at 30 k-points) and 21 s (bands at 53 k-points) on 4 vCPUs (Intel Xeon).", "r²SCAN single point with band energies, 3 runs (6 atoms, 36 k-points): from 6 s (bands at 180 k-points) to 18 s (bands at 320 k-points) on 16 vCPUs, summing to 34 s.", "BoltzTraP2, band interpolation and Boltzmann transport (6 atoms, 7 bands, 235 irreducible k-points): 4 s on 4 vCPUs (AMD EPYC).", "Together these used 11 vCPU-minutes."]}}